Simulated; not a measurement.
{"formula": "Ni2RhPt", "space_group": "P4/mmm", "property": "magnetic ground state among collinear orders", "method": {"name": "r²SCAN", "program": "dft", "known_error": "On metals of V to Ni other than oxides and halides in our tests, it told rightly whether a magnet has a net moment or is an antiferromagnet in 82 of 96, made strong magnets' net moments 14% too large on average, and gave moments to 13 of 22 that have no magnetic order. Its competing phases and elements may have used any of our builds. Put on one zero, their energies agreed within 0.13 meV per atom in nine of ten, but about one magnetic run in fifty ended in another state."}, "notes": ["The moments are spins alone, and a site's is that within a sphere whose radius is about 0.4 of its atom's shortest bond.", "The values with spin–orbit coupling rest on a further run, with no atom moved and the spins started along c. All the others leave it out.", "Moments that are too large can reverse the polarisation's sign, as they do in iron.", "In our tests r²SCAN made most magnetic metals' net moments too large, a few by over half. A weak moment can be several times too large, and even a large one may not be real.", "The magnetic orders were compared without spin–orbit coupling, which is strong on Rh, and can change which is lowest."], "caution": "Some of these results are doubtful; see the notes after them.", "structure": {"cell": {"a": 2.665, "c": 7.206}, "sites": [["Ni", "2g", 0, 0, 0.2449], ["Rh", "1c", 0.5, 0.5, 0], ["Pt", "1d", 0.5, 0.5, 0.5]], "relaxed_in": "r²SCAN", "starting_structure": "a calculated one from the Alexandria database"}, "values": {"magnetic_order": "ferromagnetic", "kind_of_order_is_decided_in_this_method": true, "net_moment_μB_per_formula_unit": 3.11, "magnetisation_T": 0.71, "site_moments_μB": {"Ni": 1.0, "Rh": 0.97, "Pt": 0.32}, "spin_polarisation_at_fermi_level_percent": -63, "with_spin_orbit": {"sizes_of_spin_moments_μB": {"Ni": 0.98, "Rh": 0.96, "Pt": 0.32}, "net_spin_moment_μB_per_formula_unit": 3.07}, "without_it_on_the_same_k_points": {"sizes_of_spin_moments_μB": {"Ni": 1.0, "Rh": 0.97, "Pt": 0.32}, "net_spin_moment_μB_per_formula_unit": 3.12}, "list_of_orders": [{"order": "parallel spins", "energy_meV_per_magnetic_atom": 0}, {"order": "spins opposed in none of the Ni–Rh pairs at 2.58 Å, none of the Ni–Ni pairs at 2.66 Å, none at 3.54 Å and all at 3.68 Å", "energy_meV_per_magnetic_atom": 12.9}, {"order": "spins opposed in all of the Ni–Ni pairs at 2.66 Å, all at 3.54 Å and all at 3.68 Å (no moment on Rh)", "energy_meV_per_magnetic_atom": 30}]}, "ground_state": {"method": "r²SCAN", "program": "dft", "energy_above_hull_meV_per_atom": 32}, "notes_on_the_results": {"notes": ["By their coarse meshes of k-points, the list's energies can be several meV off.", "The polarisation is averaged over about 0.1 eV, and is negative since it favours the minority spin.", "This is the lowest state found from 16 collinear starts. The list's distances and energies, per Ni or Rh atom, are from rougher runs with fewer k-points, on the structure relaxed from parallel spins. With the two compared states relaxed and with the full k-points, the best other state lies 15.2 meV per Ni or Rh atom higher. The list leaves out further states, from +45 up."]}}